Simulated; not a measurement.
{"formula": "AlSb", "crystal": "AlSb", "space_group": "F-43m", "property": "how much a point defect lowers the lattice thermal conductivity", "of": {"defect": "Ge on Al's site", "site": "4a (0, 0, 0)", "charge": 1, "unpaired_electrons": 0, "guest's_distance_from_that_site_in_r²SCAN_Å": 0.01, "masses_amu": {"Ge": 72.6, "Al": 27.0}, "1e20_per_cm3_as_percent_of_the_atoms": 0.3}, "series": ["Defects on Al's site in AlSb, at a charge of +1, as scatterers of heat", "Ge on Al's site in AlSb, at each charge, as a scatterer of heat", "Ge on Al's site in different crystals, at a charge of +1, as a scatterer of heat"], "method": {"programs": "VASP 6.6.1 for the forces, phono3py 4.13 for three-phonon scattering and the Boltzmann equation, FourPhonon 1.3 for four-phonon scattering, and our own scripts for the sum over the three lowest branches, isotope scattering (by Tamura's formula), relaxations, force constants and T-matrix", "steps": ["The defect's spin and starting structure were taken from a separate search of ours in VASP, among several structures.", "It was relaxed in r²SCAN in supercells of 64 and 216 sites, and from r²SCAN's structure in HSE06 and in PBEsol in 64, each at that method's own lattice constants, in a uniform background charge. Since one k-point can distort a defect in the small supercell, r²SCAN relaxed it there with 4 symmetric ones, and the force that one alone then leaves was taken out of the other two methods' relaxations. Its distances and stretching constants are given for the large supercell in r²SCAN, and for the small one in the other two.", "In each of those, force constants were calculated for the guest and its first neighbours, and for any far-moved or spin-bearing atoms and their neighbours, by moves of ±0.02 Å, with symmetry used for equivalent atoms. In r²SCAN's small supercell that was done for the nearest 17 atoms, out to about the second neighbours, and every method takes the outer ones' part from there. HSE06 and PBEsol take the change from the small supercell to the large one from r²SCAN. Further out, to about 12 Å, the change in the force constants comes from the defect's strain and the pure crystal's third-order constants.", "Each phonon's rate of scattering is the T-matrix's, which holds to all orders for one defect in an endless crystal (after Mingo and others, 2010). It's averaged over the defect's orientations, multiplied by the concentration, and added to the phonon's other rates. A rate that is given for a frequency is a weighted mean over the phonons within about 12% of it, each scaled to it as the fourth power (or within about 20% and as the square, for the pure crystal's). So near a sharp resonance it can be far from the rate at that very frequency. Mass and bonds interfere, so their separate parts don't add up to the whole. A resonance here is a frequency at which one scattering channel's phase shift rises through an odd multiple of π/2, where that channel scatters as strongly as it can. It may be sharp or very broad, and is counted only if the shift goes on by at least 0.1π before it falls back. The shifts are found with the crystal's spectrum smoothed over about 0.2% of its highest frequency, so a resonance that needs a sharper feature of that spectrum, such as a flat band's edge, isn't counted. In 200 tests on coarser grids of frequencies and wavevectors, 96% gave the same result within 3%. In the others the lowest resonance moved by up to 60%, or was found on only one grid.", "The pure crystal was relaxed in each method, at 0 K and with no thermal expansion. HSE06's was relaxed in r²SCAN with the hybrid's change in the forces and stress added, as found in a supercell of 64 atoms.", "Its harmonic force constants come from moving each atom by ±0.02 Å, in r²SCAN in a supercell of 216 atoms. HSE06's and PBEsol's are those, plus the method's own difference from r²SCAN in 64 atoms. Each supercell has one k-point, away from Γ, and a cutoff of 420 eV. The dipoles' long-range part has VASP's Born charges in PBEsol, and the electronic permittivity in r²SCAN from our DFT code. It's multiplied by 1.05 in HSE06 and 0.91 in PBEsol, as fitted to their distant force constants.", "Its third- and fourth-order constants were fitted to the forces in small, randomly shaken supercells, in r²SCAN and in PBEsol. HSE06 has no fit of its own. It takes r²SCAN's, with the third order multiplied by 1.04, the ratio of the two methods' cubic forces in one shaken supercell.", "The conductivity is the lattice's alone, with three-phonon, four-phonon and natural isotope scattering, and is a mean over directions unless one is named. Relaxation times were summed over a mesh of 29,791 wavevectors, except in the three lowest branches, which our own script summed over 6,000 distinct ones that crowd towards Γ. There the three- and four-phonon rates are interpolated, with the three-phonon ones near Γ calculated on meshes two and four times as fine. For longer waves than were calculated, both are taken to fall as the square of the frequency. What the full solution of the Boltzmann equation adds to the relaxation times' result was taken from a mesh of 9,261 wavevectors, and the tunnelling between branches was added."], "known_error": "This method missed our pass mark against measurements at 300 K. For 11 impurities that give few free carriers, r²SCAN's added thermal resistivity is typically off by a factor of 1.6, either way, where the mark was 1.5. The worst three are off by 2.5 to 3, and the conductivity itself typically by 22%. Of 21 pairs of their samples that differ clearly, 15 are in the right order. A twelfth impurity gave no result. It's much worse for dopants that give free carriers. For five in Si, 3C-SiC and GaN, the measured added resistivity is typically four times r²SCAN's, and can be far more, probably because the carriers' own scattering is left out. So these values aren't those of a crystal with that many free carriers. The change in the force constants is cut off beyond the nearest atoms, in every method alike. Against r²SCAN's own forces for a frozen sound wave, on ten dopants, that put the bonds' part of the scattering off by about 10% in the middle of the acoustic band, and by a typical factor of 1.5 (2.7 at worst) at the lowest frequencies tested, either way. Against published calculations of 12 defects, r²SCAN's added resistivity is within 40% for nine. For three shallow dopants it's about two to four times smaller than theirs, which we haven't explained."}, "results": {"r²SCAN": {"mean_conductivity_at_300_K_without_free_carriers_W_per_m_K": {"pure": 62.6, "1e17 per cm³": 62.6, "1e18 per cm³": 62.2, "1e19 per cm³": 58.9, "1e20 per cm³": 42.2, "1e21 per cm³": 18.6}, "defects_per_cm3_that_lower_it_by": {"a tenth": 1.8e+19, "half": 2.7e+20}, "with_1e20_defects_per_cm3": {"fall_at_300_K_percent": 33, "added_thermal_resistivity_at_300_K_m_K_per_kW": 7.7, "conductivity_at_300_K_with_part_of_the_scattering_W_per_m_K": {"the change of mass alone": 47.4, "the change of the bonds alone": 50.5}, "other_conductivities_W_per_m_K": {"at 200 K": {"pure": 104, "with_defects": 60.7}, "at 400 K": {"pure": 42.9, "with_defects": 31.9}, "at 600 K": {"pure": 25.1, "with_defects": 20.9}, "with boundaries that limit free paths to 20 nm, at 300 K": {"pure": 6.33, "with_defects": 5.47}, "with boundaries that limit free paths to 100 nm, at 300 K": {"pure": 17.9, "with_defects": 13.8}, "with boundaries that limit free paths to 1000 nm, at 300 K": {"pure": 42.6, "with_defects": 28.5}}, "below_which_half_of_the_heat_is_carried_by_relaxation_times_at_300_K": {"frequency_THz": {"pure": 1.9}, "free_path_nm": {"pure": 350}}, "mean_scattering_rates_of_phonons_at_300_K_per_ns": {"0.5 THz": {"by_the_defects": 0.013, "by_their_mass_alone": 0.0099, "by_their_bonds_alone": 0.0032, "in_the_pure_crystal": 1.5}, "1 THz": {"by_the_defects": 0.29, "by_their_mass_alone": 0.23, "by_their_bonds_alone": 0.088, "in_the_pure_crystal": 2.8}, "1.5 THz": {"by_the_defects": 3.0, "by_their_mass_alone": 3.4, "by_their_bonds_alone": 1.5, "in_the_pure_crystal": 8.6}, "2 THz": {"by_the_defects": 17, "by_their_mass_alone": 12, "by_their_bonds_alone": 10, "in_the_pure_crystal": 19}, "3 THz": {"by_the_defects": 13, "by_their_mass_alone": 7.0, "by_their_bonds_alone": 7.8, "in_the_pure_crystal": 14}}}, "lowest_resonance": "none up to 3.7 THz, below which over 90% of the pure crystal's heat is carried", "the_guest's_neighbours": [{"to": "4 Sb", "distance_Å": 2.69, "stretching_constant_eV_per_Å2": 5.1}], "Al's_neighbours_in_the_pure_crystal": [{"to": "4 Sb", "distance_Å": 2.68, "stretching_constant_eV_per_Å2": 5.0}], "principal_stiffnesses_against_moving_that_atom_alone_eV_per_Å2": {"Ge": [9.1, 9.1, 9.1], "Al in the pure crystal": [8.2, 8.2, 8.2]}}, "PBEsol": {"mean_conductivity_at_300_K_without_free_carriers_W_per_m_K": {"pure": 40.7, "1e17 per cm³": 40.7, "1e18 per cm³": 40.5, "1e19 per cm³": 39.4, "1e20 per cm³": 31.9, "1e21 per cm³": 16.2}, "defects_per_cm3_that_lower_it_by": {"a tenth": 3.6e+19, "half": 5.3e+20}, "with_1e20_defects_per_cm3": {"fall_at_300_K_percent": 22, "added_thermal_resistivity_at_300_K_m_K_per_kW": 6.8, "conductivity_at_300_K_with_part_of_the_scattering_W_per_m_K": {"the change of mass alone": 34.1, "the change of the bonds alone": 35.5}, "other_conductivities_W_per_m_K": {"at 200 K": {"pure": 68.7, "with_defects": 48.2}, "at 400 K": {"pure": 28.0, "with_defects": 23.4}, "at 600 K": {"pure": 16.6, "with_defects": 14.9}, "with boundaries that limit free paths to 20 nm, at 300 K": {"pure": 5.02, "with_defects": 4.43}, "with boundaries that limit free paths to 100 nm, at 300 K": {"pure": 12.2, "with_defects": 10.0}, "with boundaries that limit free paths to 1000 nm, at 300 K": {"pure": 25.9, "with_defects": 20.1}}, "below_which_half_of_the_heat_is_carried_by_relaxation_times_at_300_K": {"frequency_THz": {"pure": 1.3}, "free_path_nm": {"pure": 400}}, "mean_scattering_rates_of_phonons_at_300_K_per_ns": {"0.5 THz": {"by_the_defects": 0.016, "by_their_mass_alone": 0.012, "by_their_bonds_alone": 0.0045, "in_the_pure_crystal": 1.7}, "1 THz": {"by_the_defects": 0.39, "by_their_mass_alone": 0.33, "by_their_bonds_alone": 0.14, "in_the_pure_crystal": 3.1}, "1.5 THz": {"by_the_defects": 6.2, "by_their_mass_alone": 6.6, "by_their_bonds_alone": 5.2, "in_the_pure_crystal": 17}, "2 THz": {"by_the_defects": 21, "by_their_mass_alone": 9.2, "by_their_bonds_alone": 17, "in_the_pure_crystal": 35}, "3 THz": {"by_the_defects": 5.9, "by_their_mass_alone": 2.3, "by_their_bonds_alone": 5.1, "in_the_pure_crystal": 35}}}, "lowest_resonance": "none up to 3.3 THz, below which over 90% of the pure crystal's heat is carried", "the_guest's_neighbours": [{"to": "4 Sb", "distance_Å": 2.68, "stretching_constant_eV_per_Å2": 5.1}], "Al's_neighbours_in_the_pure_crystal": [{"to": "4 Sb", "distance_Å": 2.67, "stretching_constant_eV_per_Å2": 5.0}], "principal_stiffnesses_against_moving_that_atom_alone_eV_per_Å2": {"Ge": [8.7, 8.8, 8.8], "Al in the pure crystal": [7.9, 7.9, 7.9]}}}, "structure": {"host": {"cell_in_Å": {"r²SCAN": {"a": 6.184}, "PBEsol": {"a": 6.169}}, "sites_in_r²SCAN": [["Al", "4a", 0.0, 0.0, 0.0], ["Sb", "4c", 0.25, 0.25, 0.25]], "starting_structure": "a measured one from the Crystallography Open Database"}, "the_guest's_place_in_r²SCAN_as_fractions_of_the_cell": [0.999, 0.0, 0.001], "nearby_atoms_in_r²SCAN_in_Å_from_the_guest_with_x_along_a_and_y_in_the_plane_of_a_and_b": [["Ge", 0.0, 0.0, 0.0], ["Sb", -1.54, 1.55, -1.55], ["Sb", 1.55, -1.54, -1.55], ["Sb", 1.55, 1.56, 1.54], ["Sb", -1.55, -1.56, 1.55], ["Al", -3.09, -3.1, -0.05], ["Al", -3.09, -0.03, -3.11], ["Al", 3.1, -0.03, 3.09], ["Al", 0.04, -3.1, 3.09], ["Al", 3.1, -3.1, 0.03], ["Al", -3.09, 3.1, 0.03], ["Al", -3.1, 0.03, 3.09], ["Al", -0.03, 3.1, 3.09], ["Al", 3.11, 3.1, -0.05], ["Al", 0.05, 3.1, -3.11], ["Al", -0.03, -3.1, -3.11], ["Al", 3.1, 0.03, -3.11]]}, "notes": {"on all the methods": ["These values are for this defect alone, spread at random, with no clusters or precipitates. The higher concentrations may be far more than the crystal can dissolve.", "A charged defect comes with free carriers or with other defects that balance its charge, and their own scattering is left out, as is any heat that carriers conduct. For a shallow dopant, the free carriers can scatter more than the dopant does.", "The charge's pull on the ions is included only within the supercell. In 16 tests in r²SCAN, carrying it on to 11 Å by Coulomb's law typically raised the added resistivity by about 10% (from −4 to +21%), so it's probably a little low here, unless other charges screen that pull. The rates at the lowest frequencies typically rose by half, and at most nearly threefold, while some others fell. In 56 more tests it moved the lowest resonance by over 10% in about a tenth, and at most by a factor of two.", "In r²SCAN the defect has less symmetry in the small supercell than in the large one. So where HSE06 and PBEsol split neighbours or stiffnesses that are alike in r²SCAN, that's probably their small supercell's doing.", "Spin–orbit coupling is left out.", "In r²SCAN, the added resistivity at 1e20 per cm³ changes by 0.64% without the finest mesh of wavevectors, by relaxation times, and by 9.4% if the second neighbours' own force constants come from the strain alone.", "The pure crystal's own force constants and scattering rates were calculated once beforehand, in 218 core-hours, which the runs below leave out.", "VASP prints its BRMIX warning once in a charged cell's first, rough run, since that starts from neutral atoms' density. That one is harmless."]}, "run_times": ["r²SCAN relaxation in VASP, 3 runs (64 to 216 atoms): 998 to 1,814 s each on 32 vCPUs (AMD EPYC, Intel Xeon).", "r²SCAN relaxation in VASP (64 atoms): 98 s on 16 vCPUs (AMD EPYC).", "r²SCAN force constants in VASP (64 atoms): 989 s on 16 vCPUs (Intel Xeon).", "the change in the force constants, and the supercell's stability, 4 runs: 1 to 2 s each on 4 vCPUs (AMD EPYC, Intel Xeon).", "r²SCAN force constants in VASP, 2 runs (216 atoms): 1,663 to 1,762 s each on 32 vCPUs (AMD EPYC, Intel Xeon).", "the T-matrix, and the Boltzmann equation in phono3py, 3 runs: 308 to 459 s each on 16 vCPUs (AMD EPYC).", "the scattering's phase shifts, for any resonances, 3 runs: 74 to 80 s each on 16 vCPUs (Intel Xeon).", "HSE06 relaxation in VASP (64 atoms): 603 s on 16 vCPUs (Intel Xeon).", "HSE06 force constants in VASP (64 atoms): 1,136 s on 16 vCPUs (Intel Xeon).", "PBEsol relaxation in VASP (64 atoms): 184 s on 16 vCPUs (Intel Xeon).", "PBEsol force constants in VASP (64 atoms): 219 s on 16 vCPUs (Intel Xeon)."]}